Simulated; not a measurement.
{"formula": "BaYAgO3", "space_group": "P2_1/m", "property": "electronic permittivity and Born charges", "method": {"name": "HSE06 perturbation theory, with the ions held, on the structure from r²SCAN", "program": "dft", "known_error": "In our tests of HSE06 on 19 crystals without moments, the electronic permittivity was typically 2% from the measured one, and at worst 35% too low."}, "notes": ["The indices and the reflectance, at normal incidence, hold well below the gap and above the vibrations, and the polarisability is by Clausius and Mossotti's relation. A single permittivity is a mean over directions, and the single index and the reflectance follow from the mean electronic permittivity. The principal indices are listed lowest first, and the birefringence is their spread.", "Tensors have x along a and y in the plane of a and b, and a Born tensor is that of the atom at its site's listed position, with a row for each direction of the field. An element's sites are numbered in the structure's order.", "The structure's stability wasn't tested in HSE06.", "The remaining notes are on the crystal's structure and ground state.", "r²SCAN puts Cu's and Ag's filled d levels too high, so such a compound's gap is typically 0.8 to 1.5 eV too narrow, and can close."], "structure": {"cell": {"a": 6.893, "b": 3.608, "c": 9.23, "beta": 104.18}, "sites": [["Ag", "2e", 0.1848, 0.25, 0.0023], ["Ba", "2e", 0.4601, 0.25, 0.6918], ["Y", "2e", 0.0376, 0.25, 0.3439], ["O", "2e", 0.131, 0.25, 0.7741], ["O", "2e", 0.2825, 0.25, 0.2306], ["O", "2e", 0.8083, 0.25, 0.4976]], "relaxed_in": "r²SCAN", "starting_structure": "a calculated one from the Alexandria database"}, "values": {"electronic_permittivity": 3.95, "refractive_index": 1.99, "principal_refractive_indices": [1.949, 2.003, 2.008], "birefringence": 0.059, "reflectance_below_the_gap": 0.109, "electronic_polarisability_Å3_per_formula_unit": 13.2, "electronic_permittivity_tensor": [[4.02, 0, 0.04], [0, 4.01, 0], [0.04, 0, 3.81]], "born_charges_e": [{"site": "Ag", "mean": 0.63, "tensor": [[0.04, 0, -0.02], [0, 0.19, 0], [-0.01, 0, 1.65]]}, {"site": "Ba", "mean": 2.8, "tensor": [[3.65, 0, 0.45], [0, 2.65, 0], [0.43, 0, 2.1]]}, {"site": "Y", "mean": 3.71, "tensor": [[3.35, 0, -0.43], [0, 4.1, 0], [-0.36, 0, 3.68]]}, {"site": "O1", "mean": -2.26, "tensor": [[-2.05, 0, 0.28], [0, -2.31, 0], [-0.1, 0, -2.41]]}, {"site": "O2", "mean": -2.3, "tensor": [[-2.59, 0, -0.23], [0, -1.98, 0], [0.08, 0, -2.35]]}, {"site": "O3", "mean": -2.57, "tensor": [[-2.4, 0, -0.06], [0, -2.66, 0], [-0.05, 0, -2.67]]}]}, "ground_state": {"method": "r²SCAN", "program": "dft", "energy_above_hull_meV_per_atom": 62, "magnetic_order": "none"}, "run_times": {"this_property": ["HSE06 single point (12 atoms, 24 k-points): 17 s on 16 vCPUs (Intel Xeon).", "HSE06 DFPT permittivity and Born charges with their ground state (12 atoms, 24 k-points, further k-points of its own for the field's response): 1.7 min on 16 vCPUs (Intel Xeon).", "Together these used 32 vCPU-minutes."]}}